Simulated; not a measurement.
{"title": "On NiCl₂(10-14), one Ni atom takes 1 NH₂ in exchange for the surface's halide", "sort": "ligand exchange", "process": "A model of a step in thermal atomic layer etching. Materials and reagents are varied systematically, so this pair needn't be a known or workable etch.", "surface": "NiCl₂(10-14). The reacting atom is one of the top Ni atoms, chosen for its low coordination. It starts with 5 Cl as neighbours, of which no Cl is terminal.", "notation": "Each energy is that of its equation's right side less the left, so it's negative where energy is released. What isn't in square brackets is a gas.", "series": [{"series": "On chlorides, heavier halides and chlorinated surfaces, a metal atom takes 1 NH₂ in exchange for the surface's halide", "what_changes": "the surface", "here": "NiCl₂(10-14)"}, {"series": "On the (10-14) face of a dichloride of the CdCl₂ type, a metal atom takes 1 NH₂ in exchange for the surface's halide", "what_changes": "the compound", "here": "NiCl₂"}, {"series": "On NiCl₂(10-14), one Ni atom takes 1 of an anionic ligand in exchange for the surface's halide", "what_changes": "the ligand", "here": "NH₂"}, {"series": "On NiCl₂(10-14), one Ni atom takes one NH₂ after another", "what_changes": "their number", "here": 1}], "method": {"slab": "The slab was cut from the crystal, at r²SCAN+rVV10's lattice, as a stoichiometric and nonpolar one whose ending the learned potential PET-MAD chose. Both its sides were relaxed in r²SCAN+rVV10 before its lowest atoms were held. Its ions start in high spin, all parallel. The searches for lower electronic states keep that order, and no Hubbard U is used. For this record DFT relaxed all but the 18 held atoms of the slab's 72 (Ni₂₄Cl₄₈), in a periodic cell of 12.48 by 12.48 Å at 112° (1.44 nm²) that is 27.5 Å high.", "dft": "Plane-wave PAW DFT in our DFT code, with a cutoff of 570 eV (around which the plane waves fade out), the Γ point alone, Gaussian smearing of 0.02 eV and a dipole correction. Each gas is one molecule in a box, at the same cutoff. Structures were converged on r²SCAN+rVV10's own forces, to 0.03 eV/Å unless a doubt says otherwise, by our optimiser, in which a learned potential only chooses the next point. Each energy is then a single point with a search for lower electronic states, magnetic ones included. The values in HSE06-D3(BJ), rev-vdW-DF2, RPBE and ωB97M-V are such single points on r²SCAN+rVV10's structures, and not those methods' own minima or saddles. RPBE has no dispersion term, so can put a state that dispersion binds, as it does a large adsorbed molecule, far too high.", "search": "Each changed surface was searched with the potential PET-MAD-S 1.6, learned from r²SCAN without spin, with D3(BJ) added, in 144 to 480 relaxations from random starts, short hot dynamics, ligands placed anew and hops of anions. That potential was shown Mg in place of Ni, and Zn for the reacting atom. The lowest forms were then annealed and ranked again by a second learned potential, for further starts. Only forms in which every ligand is whole and bonded to the reacting atom, and no other metal atom has moved by over 1.6 Å, were counted. Those counts include a deeper search, from new starts and with more moves of anions, for the surface without its Ni atom and 2 Cl. The vacancy was also searched without the limit on moves, which gained 0.1 eV at most. Molecules' shapes and spins were searched with the learned potential OrbMol-v2. DFT relaxed the lowest one or few of each, and its own lowest is given. A lower form may exist.", "crystal": "The bulk crystal is NiCl₂ in the space group R-3m, relaxed in r²SCAN+rVV10, with a 7×7×7 mesh of k-points. It starts as a ferromagnet, and its largest moment in μB ends at 1.7 in HSE06-D3(BJ), 1.5 in RPBE, 1.4 in rev-vdW-DF2, 1.6 in r²SCAN+rVV10 and 1.7 in ωB97M-V."}, "known_errors": ["This sort missed our check against the temperatures at which chlorosilanes and TiCl₄ begin to etch fluoride powders, which tests only an order. Over 17 cases, the energy of an atom's whole removal from one flat face in r²SCAN+rVV10 put 28 of 38 like pairs (74%) in the measured order, where the mark was 75% and chance gives 50%. Those cases rest on seven slabs, and no other ligand or sort of surface was tested.", "A search with twice the effort and another seed led DFT to a form of one of the changed surfaces over 0.1 eV lower in 11 of 46 repeated cases (by up to 1.33 eV). Those repeats were made without any deeper search. On halides, slabs with 1.5 to 2.1 times the atoms changed 12 cases' energies by 0.076 eV on average (2.1% of their mean size), and by at most 0.22. VASP, on the same structures and where it found the same total moments, changed 26 cases' energies by 0.035 eV on average (1.3% of their mean size), and by at most 0.18. A finer k-mesh changed 24 cases' energies by 0.007 eV on average (0.2% of their mean size), and by at most 0.08.", "With two or more ligands on the atom, one search alone can miss a far lower form. ", "Molecules and crystals passed our check of the changes between like cases, against measured or tabulated enthalpies, which include the vibrations that these energies lack. r²SCAN+rVV10's mean errors, with their shares of the enthalpies' mean size, were 0.17 eV (5%) for 19 sublimations of halides, 0.10 eV (9%) for 13 gaseous dimers and adducts, 0.31 eV (33%) for 9 gas reactions that each exchange two to four F for Cl (half of it from InF₃ alone) and 0.33 eV (35%) for 4 reactions that form gaseous acetylacetonates. In the first two groups its values mostly lie above the enthalpies. On r²SCAN+rVV10's structures the four shares were 4, 8, 50 and 52% in HSE06-D3(BJ); 11, 10, 39 and 46% in rev-vdW-DF2; 43, 42, 41 and 53% in RPBE; 4, 5, 35 and 24% in ωB97M-V.", "Energies are electronic ones, extrapolated to no smearing, with no zero-point, thermal or entropy terms and no spin–orbit coupling. They hold for this slab and coverage, and the slab's size wasn't varied for this case.", "These are differences between minima. No barrier was calculated, nor any decomposition of the ligands, and each gas is the one written molecule, though some would condense or form larger ones."], "values": [{"quantity": "energy to take up the last ligand from its acid", "definition": "[the starting surface] + NH₃ → [the surface with 1 NH₂ on its Ni atom and 1 Cl fewer] + HCl", "eV": {"r²SCAN+rVV10": 0.73, "HSE06-D3(BJ)": 0.73, "rev-vdW-DF2": 0.68, "RPBE": 0.65, "ωB97M-V": 0.68}, "agreement": "The 4 methods with dispersion agree on the sign, and span 0.05 eV, or 7% of r²SCAN+rVV10's value. RPBE, without dispersion, has the same sign as r²SCAN+rVV10."}, {"quantity": "energy for the atom to leave with its ligands", "definition": "[the surface with 1 NH₂ on its Ni atom and 1 Cl fewer] → [the surface without its Ni atom and 2 Cl] + NiCl(NH₂)", "eV": {"r²SCAN+rVV10": 3.65, "HSE06-D3(BJ)": 3.55, "rev-vdW-DF2": 2.96, "RPBE": 1.65, "ωB97M-V": 3.77}, "agreement": "The 4 methods with dispersion agree on the sign, and span 0.81 eV, or 22% of r²SCAN+rVV10's value. RPBE, without dispersion, has the same sign as r²SCAN+rVV10."}, {"quantity": "energy for the atom to leave as its plain halide", "definition": "[the starting surface] → [the surface without its Ni atom and 2 Cl] + NiCl₂", "eV": {"r²SCAN+rVV10": 3.42, "HSE06-D3(BJ)": 3.31, "rev-vdW-DF2": 2.75, "RPBE": 1.39, "ωB97M-V": 3.47}, "agreement": "The 4 methods with dispersion agree on the sign, and span 0.72 eV, or 21% of r²SCAN+rVV10's value. RPBE, without dispersion, has the same sign as r²SCAN+rVV10."}, {"quantity": "energy of the whole removal from this site", "definition": "[the starting surface] + NH₃ → [the surface without its Ni atom and 2 Cl] + NiCl(NH₂) + HCl", "eV": {"r²SCAN+rVV10": 4.38, "HSE06-D3(BJ)": 4.29, "rev-vdW-DF2": 3.64, "RPBE": 2.3, "ωB97M-V": 4.44}, "agreement": "The 4 methods with dispersion agree on the sign, and span 0.80 eV, or 18% of r²SCAN+rVV10's value. RPBE, without dispersion, has the same sign as r²SCAN+rVV10."}, {"quantity": "energy of the whole removal from the bulk crystal", "definition": "[one Ni atom's share of the bulk crystal] + NH₃ → NiCl(NH₂) + HCl", "eV": {"r²SCAN+rVV10": 3.57, "HSE06-D3(BJ)": 3.54, "rev-vdW-DF2": 2.92, "RPBE": 1.8, "ωB97M-V": 3.6}, "agreement": "The 4 methods with dispersion agree on the sign, and span 0.68 eV, or 19% of r²SCAN+rVV10's value. RPBE, without dispersion, has the same sign as r²SCAN+rVV10."}], "notes": ["In rev-vdW-DF2 a slab has next to no gap where r²SCAN+rVV10 gives it one, so those values are less sure."], "states": {"about": "All of these are r²SCAN+rVV10's, unless a key names another method. An atom's number is its place in the cell, and a bonded neighbour is any atom within about 1.3 times the sum of the covalent radii. Atoms' moments are Hirshfeld's. A slab's gap and edges are those of the whole thin slab at its k-points, surface states and underside included, so they aren't the material's own. Where a molecule has no bound empty level, its LUMO is a state of its box. The dipole is the whole cell's, and is positive where its positive end is on top. Numbers differ from state to state. Positions are those of the reacting atom, its ligands and their bonded neighbours, or of the atoms around a vacancy, with the vacuum along +z.", "each": [{"state": "the starting surface", "formula": "Ni₂₄Cl₄₈", "bonded_neighbours_Å": {"Ni23": "Cl61 2.30, Cl66 2.30, Cl48 2.32, Cl58 2.41, Cl57 2.41"}, "bonds_that_tie_it_to_the_surface_Å": {"Ni23": [2.3, 2.3, 2.32, 2.41, 2.41]}, "bader_charges_e": {"Ni23": 1.11}, "moments_muB": {"cell": 48.0, "Ni23": 1.62, "sizes on the other Ni": "1.59 to 1.62"}, "gap_eV": {"r²SCAN+rVV10": 1.77, "HSE06-D3(BJ)": 3.66}, "band_edges_from_the_vacuum_eV": {"r²SCAN+rVV10": {"highest_filled": -6.74, "lowest_empty": -4.97}, "HSE06-D3(BJ)": {"highest_filled": -7.54, "lowest_empty": -3.88}}, "dipole_e_Å": 0.0, "positions_Å": "Ni23 9.66 1.98 13.49; Cl48 9.74 2.10 11.17; Cl57 9.17 4.34 13.56; Cl58 12.03 2.41 13.56; Cl61 10.26 -0.20 13.86; Cl66 7.41 1.73 13.87"}, {"state": "the surface with 1 NH₂ on its Ni atom and 1 Cl fewer", "formula": "Ni₂₄NH₂Cl₄₇", "other_starts_relaxed_by_dft_lie_higher_by_eV": [0.0, 0.0, 0.42], "bonded_neighbours_Å": {"Ni23": "N72 1.99, Cl48 2.33, Cl65 2.33, Cl58 2.42, Cl57 2.48"}, "bonds_that_tie_it_to_the_surface_Å": {"Ni23": [2.33, 2.33, 2.42, 2.48]}, "ligands'_bonds_to_metal_atoms_Å": ["NH₂: N72–Ni23 1.99, N72–Ni24 1.99"], "rise_from_its_starting_place_Å": -0.02, "bader_charges_e": {"Ni23": 1.12, "N72": -1.17, "sum over the ligands": -0.44}, "moments_muB": {"cell": 48.0, "Ni23": 1.64, "N72": 0.16, "sizes on the other Ni": "1.59 to 1.64"}, "gap_eV": {"r²SCAN+rVV10": 1.32, "HSE06-D3(BJ)": 3.23}, "band_edges_from_the_vacuum_eV": {"r²SCAN+rVV10": {"highest_filled": -6.15, "lowest_empty": -4.83}, "HSE06-D3(BJ)": {"highest_filled": -6.98, "lowest_empty": -3.75}}, "dipole_e_Å": 0.14, "positions_Å": "Ni23 9.75 1.92 13.47; Ni24 12.42 0.11 13.47; Cl48 9.76 2.09 11.15; Cl57 9.17 4.32 13.55; Cl58 12.09 2.51 13.55; Cl65 7.46 1.67 13.87; N72 10.44 0.06 13.67; H73 10.16 -0.36 14.56; H74 10.03 -0.56 12.97"}, {"state": "NH₃", "formula": "NH₃", "bonded_neighbours_Å": {"H1": "N2 1.01"}, "bader_charges_e": {"H1": 0.35, "N2": -1.05}}, {"state": "HCl", "formula": "HCl", "bonded_neighbours_Å": {"H1": "Cl2 1.28"}, "bader_charges_e": {"H1": 0.29, "Cl2": -0.29}}, {"state": "the surface without its Ni atom and 2 Cl", "formula": "Ni₂₃Cl₄₆", "other_starts_relaxed_by_dft_lie_higher_by_eV": [0.0, 1.11], "bonded_neighbours_Å": {"Cl47": "Ni19 2.32, Ni16 2.32", "Cl57": "Ni23 2.20, Ni19 2.41", "Cl56": "Ni22 2.20, Ni16 2.41", "Ni23": "Cl57 2.20, Cl59 2.24, Cl60 2.29, Cl58 2.30", "Ni22": "Cl56 2.20, Cl63 2.24, Cl54 2.29, Cl45 2.29", "Cl59": "Ni23 2.24, Ni17 2.34", "Ni21": "Cl52 2.36, Cl53 2.37, Cl55 2.38, Cl58 2.40, Cl33 2.40, Cl60 2.44", "Ni17": "Cl61 2.29, Cl33 2.32, Cl59 2.34, Cl48 2.39, Cl60 2.41"}, "moments_muB": {"cell": 46.0, "sizes on the other Ni": "1.59 to 1.64"}, "gap_eV": {"r²SCAN+rVV10": 1.41, "HSE06-D3(BJ)": 3.27}, "dipole_e_Å": 0.2, "positions_Å": "Ni17 15.47 -1.84 13.50; Ni21 15.00 0.59 11.11; Ni22 6.77 4.25 13.47; Ni23 12.85 0.17 13.47; Cl47 9.73 2.09 11.12; Cl56 8.97 4.28 13.61; Cl57 12.05 2.21 13.61; Cl59 13.18 -2.00 13.97"}, {"state": "NiCl(NH₂)", "formula": "NiNH₂Cl", "other_starts_relaxed_by_dft_lie_higher_by_eV": [0.48], "bonded_neighbours_Å": {"Ni1": "N3 1.77, Cl2 2.06"}, "bader_charges_e": {"Ni1": 0.94, "Cl2": -0.57, "N3": -1.14}, "moments_muB": {"molecule": 2.0, "Ni1": 1.52, "N3": 0.29, "Cl2": 0.15}, "homo_lumo_gap_eV": {"r²SCAN+rVV10": 1.72, "HSE06-D3(BJ)": 3.67}, "positions_Å": "Ni1 8.11 8.18 7.70; Cl2 8.15 6.41 6.64; N3 7.99 9.84 8.27; H4 7.80 10.65 7.69; H5 8.11 10.14 9.23"}, {"state": "NiCl₂", "formula": "NiCl₂", "bonded_neighbours_Å": {"Ni1": "Cl3 2.04, Cl2 2.04"}, "bader_charges_e": {"Ni1": 0.99, "Cl3": -0.49}, "moments_muB": {"molecule": 2.0, "Ni1": 1.55, "Cl2": 0.22, "Cl3": 0.22}}]}, "run_times": ["r²SCAN+rVV10 relaxation in our DFT code, with the learned potential PET-MAD choosing the steps, 11 runs (69 to 74 atoms): 149 to 587 s each on 16 vCPUs (AMD EPYC, Intel Xeon).", "r²SCAN+rVV10 single point in our DFT code, with a search for lower electronic states, 11 runs (69 to 74 atoms): 85 to 245 s each on 16 vCPUs (AMD EPYC, AMD EPYC 9755, Intel Xeon, Intel Xeon 6975P-C).", "search for low forms with the learned potential PET-MAD and D3(BJ), 3 runs (69 to 74 atoms): 687 to 751 s each on 16 vCPUs (AMD EPYC, Intel Xeon).", "search for low forms with the learned potential PET-MAD and D3(BJ), 3 runs (69 to 72 atoms): 618 to 865 s each on 32 vCPUs (AMD EPYC, Intel Xeon).", "rev-vdW-DF2 single point in our DFT code, with a search for lower electronic states, 4 runs (69 to 74 atoms): 80 to 127 s each on 16 vCPUs (AMD EPYC).", "RPBE single point in our DFT code, with a search for lower electronic states, 4 runs (69 to 74 atoms): 42 to 92 s each on 16 vCPUs (AMD EPYC, Intel Xeon 6975P-C).", "HSE06-D3(BJ) single point in our DFT code, with a search for lower electronic states, 3 runs (69 to 72 atoms): 21 to 25 s each on one H200.", "ωB97M-V single point in our DFT code, with a search for lower electronic states, 3 runs (69 to 72 atoms): 49 to 63 s each on one H200.", "anneals by molecular dynamics, and relaxations with a learned potential, and not DFT, 3 runs (69 to 74 atoms): 81 to 121 s each on one shared H100.", "HSE06-D3(BJ) single point in our DFT code, with a search for lower electronic states (74 atoms): 26 s on one H100.", "ωB97M-V single point in our DFT code, with a search for lower electronic states (74 atoms): 51 s on one H100.", "search for a molecule's low forms with the learned potential OrbMol-v2, 4 runs (2 to 5 atoms): 9 to 34 s each on 8 vCPUs (AMD EPYC).", "r²SCAN+rVV10 relaxation of a molecule in our DFT code, with the learned potential OrbMol-v2 choosing the steps, 5 runs (2 to 5 atoms): 13 to 428 s each on 16 vCPUs (AMD EPYC, Intel Xeon).", "r²SCAN+rVV10 single point of a molecule in our DFT code, with a search for lower electronic states, 5 runs (2 to 5 atoms): 37 to 255 s each on 8 vCPUs (AMD EPYC, Intel Xeon).", "rev-vdW-DF2 single point of a molecule in our DFT code, with a search for lower electronic states, 4 runs (2 to 5 atoms): 21 to 70 s each on 8 vCPUs (AMD EPYC, AMD EPYC 9755, Intel Xeon).", "RPBE single point of a molecule in our DFT code, with a search for lower electronic states, 4 runs (2 to 5 atoms): 9 to 34 s each on 8 vCPUs (AMD EPYC, Intel Xeon).", "HSE06-D3(BJ) single point of a molecule in our DFT code, with a search for lower electronic states, 2 runs (2 to 4 atoms): 17 to 54 s each on 8 vCPUs (AMD EPYC, Intel Xeon).", "ωB97M-V single point of a molecule in our DFT code, with a search for lower electronic states, 2 runs (2 to 4 atoms): 60 to 191 s each on 8 vCPUs (AMD EPYC, Intel Xeon).", "HSE06-D3(BJ) single point of a molecule in our DFT code, with a search for lower electronic states (5 atoms): 13 s on one H100.", "ωB97M-V single point of a molecule in our DFT code, with a search for lower electronic states (5 atoms): 27 s on one H100.", "HSE06-D3(BJ) single point of a molecule in our DFT code, with a search for lower electronic states (3 atoms): 13 s on one H200.", "ωB97M-V single point of a molecule in our DFT code, with a search for lower electronic states (3 atoms): 22 s on one H200.", "r²SCAN+rVV10 single point of the bulk crystal in our DFT code, with a search for lower electronic states (3 atoms): 4 s on 16 vCPUs (AMD EPYC).", "rev-vdW-DF2 single point of the bulk crystal in our DFT code, with a search for lower electronic states (3 atoms): 5 s on 16 vCPUs (AMD EPYC).", "RPBE single point of the bulk crystal in our DFT code, with a search for lower electronic states (3 atoms): 4 s on 16 vCPUs (AMD EPYC).", "HSE06-D3(BJ) single point of the bulk crystal in our DFT code, with a search for lower electronic states (3 atoms): 46 s on 16 vCPUs (AMD EPYC).", "ωB97M-V single point of the bulk crystal in our DFT code, with a search for lower electronic states (3 atoms): 14 s on one H200."]}